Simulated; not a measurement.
{"step": "SiF2* → SiF* + F*", "face": "CoSi₂(110)", "about": "Part of a network of reactions for the thermal atomic layer deposition of CoSi2 on itself. The slab was cut from the crystal at rev-vdW-DF2's lattice (a = 5.349 Å), and is 7.6 Å thick, with its lowest 60% of atoms held and Co and Si outermost. In rev-vdW-DF2 its surface energy is 16% above that of the lowest face that was tried, (111), at chemical potentials midway between those of the film's equilibria with its two neighbouring solids. In rev-vdW-DF2's tests of this slab with Cl, CO and an adatom, a finer k-mesh than the energies' moved an energy of adsorption by up to 0.03 eV (1.8%), a wider cell (where the site was the same) by 0.02 eV (1.3%), and more held layers by 0.03 eV (1.8%), where the percentages are of those energies' mean size.", "method": "Plane-wave PAW DFT in our DFT code. rev-vdW-DF2 made the structures and vibrations, from starts that learned potentials proposed, and r²SCAN+rVV10, optB88-vdW and RPBE are single points on those structures. optB88-vdW is close kin to rev-vdW-DF2, so their agreement shows little, and RPBE has no dispersion, so it binds large fragments too weakly. A star marks what is adsorbed. Each fragment is alone in its cell on a clean face, where a film that grows is crowded and rough. Energies are electronic, with no zero-point energy unless they say so. The slab is Co30Si60, with its lowest 54 atoms held, in a cell of 1.21 nm² by 25 Å, with a dipole correction. Its k-mesh is 2×2 shifted for structures and 3×3 shifted for energies, which are extrapolated from a Gaussian smearing of 0.2 eV. Each energy had a search for lower electronic states. rev-vdW-DF2's also tested for a magnet, and the other methods have spin only where it found one. Wavenumbers are with the slab held still, so by the reduced mass the stretch of a bond to one of its atoms is too low, by up to about half where that atom is much the lighter. Reactants and products are each at their lowest found, and apart, from runs that aren't among those timed here. Free molecules and solids were relaxed in rev-vdW-DF2 too, in cells and meshes of their own, and each method has one cutoff for them and the slab. Atoms count as bonded within 1.22 times the sum of their covalent radii plus 0.1 Å, and hollows of different stacking aren't told apart.", "search": "The learned potential PET-MAD began 18 scans and 40 guesses with the bonds half made, and refined the lowest, which it also tried at 24 other places. Another learned potential climbed from 32 copies of the lowest tops. DFT tried 4 of the lowest paths, and a lower one may exist. Moves between sites and conformers are taken to be faster than the step. One calculator jumped between all these structures, which is the likely cause of any warning on its trajectory's energy.", "known_errors": ["Against 15 barriers of small molecules on Ru, Rh, Ir and NiAl, derived from measurements (three are those of functionals that match molecular beams, one of them RPBE), the mean absolute error was 0.41 eV (46% of the mean size) in rev-vdW-DF2, 0.50 (55%) in r²SCAN+rVV10, 0.35 (39%) in optB88-vdW and 0.16 (18%) in RPBE. On average rev-vdW-DF2 put the 7 from the gas 0.56 eV (77%) too low, the 5 splittings on the surface 0.29 eV (31%) too low and the 3 recombinations 0.28 eV (22%) too high. In rev-vdW-DF2, 29 differences between them of over 0.2 eV (0.87 on average) were 58% off, and 86% had the right sign. So rev-vdW-DF2 missed our pass mark (0.2 eV and 25%, with differences under 50% off and 85% right in sign). RPBE met it. Trends between faces are barely tested. No measured case had a halogen, a precursor or a large ligand, or was on Mo or a silicide.", "A random 162 steps were searched again on PET-MAD alone, about three times as hard and from another seed. In rev-vdW-DF2 its top was over 0.1 eV lower (about 14% of a typical barrier) in 24, and that much higher in 11. Only 10 of the lower ones were converged saddles that lead to the products, and those were at most 0.5 eV lower.", "As a test of the program alone, VASP made r²SCAN+rVV10 single points on the same structures for 1099 steps of smaller fragments without spin. Its barriers differed from our DFT code's by a mean 0.004 eV (0.6% of their mean size), and by at most 0.03."], "outcome": "The top is a saddle that was converged on DFT's forces, with a negative curvature along its mode. DFT relaxations from its two sides gave the structures before and after it. Those could stop at 0.05 eV/Å, so either may be a shelf and no true minimum.", "top_above_the_reactants_eV": {"rev-vdW-DF2": 0.7, "r²SCAN+rVV10": 0.78, "optB88-vdW": 0.74, "RPBE": 0.74, "range": "0.08 eV, 11% of their mean size (0.08 eV without RPBE)"}, "top_above_the_free_molecule_eV": {"rev-vdW-DF2": -1.24, "r²SCAN+rVV10": -1.67, "optB88-vdW": -1.15, "RPBE": -0.77, "range": "0.90 eV, 75% of their mean size (0.52 eV without RPBE)", "signs": "agree"}, "reaction_energy_eV": {"rev-vdW-DF2": -0.14, "r²SCAN+rVV10": -0.27, "optB88-vdW": -0.02, "RPBE": -0.19, "range": "0.25 eV, 161% of their mean size (0.25 eV without RPBE)", "signs": "too near zero to tell"}, "rates": {"about": "By transition-state theory, at kT/h over the highest in free energy of the top and the two sides, with no tunnelling, diffusion or count of equivalent paths. Where two fragments meet, a constant is per site, and is to be multiplied by both coverages. The adsorbate's atoms vibrate harmonically on a rigid slab, with imaginary modes and those under 50 cm⁻¹ raised to that, which understates the entropy of what is loosely bound.", "°C": [200, 300, 400], "forward": {"rev-vdW-DF2_zero_point_change_to_the_top_eV": -0.04, "rev-vdW-DF2_prefactor_over_the_top_at_300_°C_per_s": "1.7e+12", "log10_rate_constant_per_s": {"rev-vdW-DF2": [5.1, 6.4, 7.3], "r²SCAN+rVV10": [4.3, 5.7, 6.7], "optB88-vdW": [4.6, 6.0, 6.9], "RPBE": [4.7, 6.0, 7.0], "range": [0.8, 0.7, 0.6], "range_without_RPBE": [0.8, 0.7, 0.6]}}, "backward": {"rev-vdW-DF2_zero_point_change_to_the_top_eV": -0.01, "rev-vdW-DF2_prefactor_over_the_top_at_300_°C_per_s": "2.7e+12", "log10_rate_constant_per_s": {"rev-vdW-DF2": [3.6, 5.1, 6.2], "r²SCAN+rVV10": [1.4, 3.4, 4.7], "optB88-vdW": [4.4, 5.8, 6.8], "RPBE": [2.7, 4.4, 5.6], "range": [3.0, 2.4, 2.1], "range_without_RPBE": [3.0, 2.4, 2.1]}}, "from_the_gas": {"about": "Of an ideal gas that is trapped at every collision, and then either leaves or takes this step, on 15 sites a nm².", "collisions_per_site_and_s_at_10_Pa": [9900.0, 9000.0, 8300.0], "log10_chance_per_collision": {"rev-vdW-DF2": [0.0, 0.0, 0.0], "r²SCAN+rVV10": [0.0, 0.0, 0.0], "optB88-vdW": [0.0, 0.0, 0.0], "RPBE": [0.0, 0.0, 0.0], "range": [0.0, 0.0, 0.0], "range_without_RPBE": [0.0, 0.0, 0.0]}}}, "in_rev-vdW-DF2": {"apart": {"SiF2*": "Si to 1 Co and 1 Si", "F*": "F to 1 Si", "SiF*": "Si to 2 Co and 4 Si"}, "along_the_path": {"before": {"eV_against_the_top_on_the_structures_mesh": -0.71, "parting_Si2–F3_Å": 1.61, "bonded": "Si to 1 Co and 1 Si"}, "top": {"eV_against_the_top_on_the_structures_mesh": 0.0, "parting_Si2–F3_Å": 1.99, "bonded": "Si to 1 Co and 3 Si; F to 1 Si"}, "after": {"eV_against_the_top_on_the_structures_mesh": -0.39, "parting_Si2–F3_Å": 2.99, "bonded": "Si to 2 Co and 4 Si; F to 1 Si"}}, "at_the_top": {"bonds_to_the_slab_Å": {"Si2–Co(s)": [2.34], "Si2–Si(s)": [2.48, 2.52, 2.86], "F3–Si(s)": [1.86]}, "own_bonds_Å": {"F1–Si2": 1.6, "Si2–F3": 1.99}, "bader_charge_e": -0.48, "bader_charges_e": {"F1": -0.84, "Si2": 1.26, "F3": -0.9}, "work_function_eV": {"clean": 5.09, "with_it": 5.27}, "d_band_centre_of_the_bonded_atoms_when_clean_eV": -1.17, "largest_move_of_a_slab_atom_Å": 0.3, "wavenumbers_cm-1": "130i 108 147 162 169 220 241 394 849", "structure_Å": "F1 0.00 0.00 2.93; Si2 -0.02 -0.17 1.34; F3 -0.60 -2.06 1.53; Co(s) 1.93 0.26 0.11; Si(s) -2.01 0.80 0.13; Si(s) 1.67 -1.94 -0.14; Si(s) 0.27 1.84 -0.10; Si(s) -1.17 -2.83 -0.06"}}, "notes": ["No barrier was sought between the gas and its adsorbed state."], "run_times": ["a search for a fragment's poses with the learned potential PET-MAD (93 atoms): 943 s on 16 vCPUs (Intel Xeon).", "a search for a step's saddles with the learned potential PET-MAD (93 atoms): 1,244 s on 16 vCPUs (Intel Xeon).", "rev-vdW-DF2 search for a saddle and its ends in our DFT code, with the learned potential PET-MAD choosing the steps, 2 runs (93 atoms): 718 to 1,341 s each on 16 vCPUs (AMD EPYC, Intel Xeon).", "rev-vdW-DF2 relaxation of a slab in our DFT code (90 atoms): 25 s on 16 vCPUs (AMD EPYC).", "rev-vdW-DF2 single point on a slab in our DFT code, with a search for lower electronic states, 3 runs (90 to 93 atoms): 59 to 470 s each on 16 vCPUs (AMD EPYC, Intel Xeon).", "r²SCAN+rVV10 single point on a slab in our DFT code, with a search for lower electronic states, 2 runs (90 to 93 atoms): 132 to 318 s each on 16 vCPUs (AMD EPYC, Intel Xeon).", "optB88-vdW single point on a slab in our DFT code, with a search for lower electronic states, 2 runs (90 to 93 atoms): 96 to 154 s each on 16 vCPUs (Intel Xeon).", "RPBE single point on a slab in our DFT code, with a search for lower electronic states, 2 runs (90 to 93 atoms): 38 to 116 s each on 16 vCPUs (AMD EPYC, Intel Xeon).", "searches for saddles and their ends with a learned potential, and not DFT (93 atoms): 23 s on one shared H100.", "rev-vdW-DF2 force constants of an adsorbate by finite differences in our DFT code (93 atoms): 270 s on 16 vCPUs (Intel Xeon)."]}